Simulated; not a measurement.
{"formula": "K3Cr2VTe6", "space_group": "C2/m", "property": "relaxed structure and formation energy", "method": {"name": "r²SCAN+rVV10", "program": "dft"}, "notes": ["A learned potential took the relaxation's first steps, and DFT finished it. No distortion of lower symmetry was looked for, except any that an order of spins or orbitals brings, so the crystal may be unstable against one.", "The values with spin–orbit coupling rest on a further run, with no atom moved and the spins started along c. All the others leave it out.", "The hull is built from a list of measured and predicted phases of these elements, in the same method. Most of those were relaxed by a learned potential and then loosely by DFT, which in a few left the potential's cell as it was.", "In our tests the cohesive energies of 22 transition metals missed by 0.4 eV per atom on average, and a compound carries its elements' errors in proportion.", "The states at the Fermi level are averaged over about 0.1 eV.", "A label such as K1 counts that element's sites, in the structure's order.", "The formation energy is relative to bcc K, antiferromagnetic bcc Cr, bcc V and trigonal Te.", "Our list of phases has no other structure of this formula, so none was compared.", "r²SCAN+rVV10 can give a metal moments that are too large, or that the real one lacks, and can choose the wrong order."], "caution": "Some of these results are doubtful; see the notes after them.", "values": {"formation_energy_eV_per_atom": -0.811, "energy_above_hull_meV_per_atom": 4, "cohesive_energy_eV_per_atom": 3.33, "band_gap_eV": 0.0, "states_at_fermi_level_per_eV_per_atom": 0.22, "unenhanced_sommerfeld_coefficient_mJ_per_K2_per_mol_of_atoms": 0.51, "density_g_per_cm3": 4.93, "volume_Å3_per_atom": 29.11, "magnetic_order": "ferromagnetic", "kind_of_order_is_decided_in_this_method": false, "net_moment_μB_per_formula_unit": 8.01, "formation_energy_with_spin_orbit_eV_per_atom": -0.807, "band_gap_with_spin_orbit_eV": 0.0, "states_at_fermi_level_with_spin_orbit_per_eV_per_atom": 0.3, "dimensions_of_bonding": 3, "is_polar": false, "nearest_neighbours_Å": {"Cr–Te": 2.78, "V–Te": 2.8, "K–Te": 3.43}, "neighbours": {"K1": "6 Te (2 at 3.43 and 4 at 3.45 Å)", "K2": "6 Te (4 at 3.45 and 2 at 3.46 Å)", "Cr": "6 Te (4 at 2.78 and 2 at 2.79 Å) [CrTe₆ octahedron, angles 85 to 95°]", "V": "6 Te (4 at 2.80 and 2 at 2.82 Å) [VTe₆ octahedron, angles 84 to 96°]", "Te1": "2 Cr at 2.78 Å, 1 V at 2.82 Å and 3 K (1 at 3.43 and 2 at 3.45 Å)", "Te2": "2 Cr at 2.78 and 2.79 Å, 1 V at 2.80 Å and 3 K (2 at 3.45 and 1 at 3.46 Å)"}, "lowest_mixture_of_other_formulas": [{"formula": "KCrTe2", "space_group": "P-3m1", "share_of_atoms": 0.667, "formation_energy_eV_per_atom": -0.81, "structure_is_from": "OQMD"}, {"formula": "K5Te3", "space_group": "I4/m", "share_of_atoms": 0.133, "formation_energy_eV_per_atom": -1.177, "structure_is_from": "the Materials Project"}, {"formula": "VTe", "space_group": "P6_3/mmc", "share_of_atoms": 0.1, "formation_energy_eV_per_atom": -0.633, "structure_is_from": "the Materials Project"}, {"formula": "VTe2", "space_group": "Pa-3", "share_of_atoms": 0.1, "formation_energy_eV_per_atom": -0.547, "structure_is_by_analogy": true}], "energy_above_that_mixture_meV_per_atom": 4}, "structure": {"cell": {"a": 7.17, "b": 12.241, "c": 8.294, "beta": 106.33}, "sites": [["K", "2a", 0, 0, 0], ["K", "4g", 0, 0.3346, 0], ["Cr", "4h", 0, 0.1667, 0.5], ["V", "2d", 0, 0.5, 0.5], ["Te", "4i", 0.2246, 0, 0.6849], ["Te", "8j", 0.2309, 0.3327, 0.6853]], "relaxed_in": "r²SCAN+rVV10", "before_relaxation": {"source": "a calculated one from the Alexandria database", "space_group": "C2/m", "cell": {"a": 7.178, "b": 12.454, "c": 8.38, "beta": 106.7}, "sites": [["K", "2a", 0, 0, 0], ["K", "4g", 0, 0.334, 0], ["Cr", "4h", 0, 0.1667, 0.5], ["V", "2d", 0, 0.5, 0.5], ["Te", "4i", 0.2251, 0, 0.6804], ["Te", "8j", 0.2278, 0.3324, 0.6805]]}}, "notes_on_the_results": {"notes": ["Through its 6 Te, Cr shares edges with 3 Cr and 3 V. Through its 6 Te, V shares edges with 6 Cr. That count leaves out K.", "The magnetic order is undecided, since the lowest states are too close to rank with confidence.", "Its Fermi level lies about 0.3 eV below a gap of about 0.5 eV, with 1 hole between them for every 12 atoms."], "on_the_method": {"known_error": "On compounds with a large volume per atom in our tests, it missed measured formation enthalpies by 0.06 eV per atom and volumes by 1.7% on average. Its competing phases and elements may have used any of our builds. Put on one zero, their energies agreed within 0.13 meV per atom in nine of ten, but about one magnetic run in fifty ended in another state."}}, "run_times": {"relaxation_and_ground_state": ["The learned potential PET-OMat, first guess at the structure, which DFT may not use (12 atoms): 9 s on 4 vCPUs (AMD EPYC).", "r²SCAN+rVV10 single point (12 atoms, 24 k-points, spin-polarised): 50 s on 4 vCPUs (Intel Xeon).", "r²SCAN+rVV10 single point, 23 runs (spin-polarised): from 16 s (24 atoms, 60 k-points, light settings) to 3.0 min (48 atoms, 40 k-points, light settings) on 16 vCPUs, summing to 18 min.", "r²SCAN+rVV10 relaxation (12 atoms, 108 k-points, spin-polarised, 6 steps): 61 s on 16 vCPUs (Intel Xeon).", "r²SCAN+rVV10 single point with band energies, 2 runs (12 atoms, 294 k-points, spin-polarised): 1.7 min (bands at 20 k-points) and 2.1 min (bands at 213 k-points) on 16 vCPUs (Intel Xeon).", "r²SCAN+rVV10 single point with density of states (12 atoms, 63 k-points, 504-point k-mesh for the density of states, spin-polarised): 41 s on 16 vCPUs (Intel Xeon).", "r²SCAN+rVV10+SOC single point with density of states (12 atoms, 63 k-points, 504-point k-mesh for the density of states): 2.7 min on 16 vCPUs (Intel Xeon).", "Together these used 7.1 vCPU-hours."]}}